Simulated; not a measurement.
{"formula": "YCl3", "space_group": "C2/m", "property": "relaxed structure and ground state", "method": {"name": "r²SCANh", "program": "dft", "in_general": "The crystal is relaxed with density functional theory in a plane-wave PAW code, using r²SCANh, a hybrid of r²SCAN with a tenth of exact exchange, with spin. DFT starts from a learned potential's guess (PET-MAD or PET-OMat) where that lies near the starting structure, and from the starting structure too where the guess goes far. A few collinear magnetic orders are tried wherever a moment survives, and the relaxation keeps the starting symmetry unless such an order lowers it. All this is at 0 K, for perfectly ordered crystals, without zero-point energy, spin–orbit coupling, a Hubbard U or long-range dispersion forces. Here r²SCAN relaxes each crystal first and searches its magnetic orders. r²SCANh then relaxes it again on a coarser k-mesh, and its energy is corrected to the usual mesh by the change that r²SCAN shows between the two. That leaves an error of about 2 meV per atom in an insulator, and up to 20 in a metal. Where both functionals give a crystal no moments and a gap of over 0.15 eV, and r²SCAN shows that the coarser mesh displaces its structure, that is corrected in the same way."}, "values": {"volume_Å3_per_atom": 32.12, "density_g_per_cm3": 2.52, "formation_energy_eV_per_atom": -2.653, "band_gap_eV": 6.1, "least_direct_gap_eV": 6.19, "magnetic_order": "none"}, "structure": {"cell": {"a": 6.932, "b": 11.966, "c": 6.587, "beta": 109.86}, "sites": [["Y", "4g", 0, 0.1665, 0], ["Cl", "4i", 0.2069, 0, 0.2409], ["Cl", "8j", 0.2404, 0.183, 0.7633]], "relaxed_in": "r²SCANh", "starting_structure": "a measured one from the Crystallography Open Database", "before_relaxation": {"space_group": "C2/m", "cell": {"a": 6.92, "b": 11.94, "c": 6.44, "beta": 111}, "sites": [["Y", "4g", 0, 0.166, 0], ["Cl", "4i", 0.211, 0, 0.247], ["Cl", "8j", 0.229, 0.179, 0.76]]}}, "measured": ["Measured at an unlisted temperature: a = 6.920 Å, b = 11.940 Å, c = 6.440 Å and β = 111.00° (Templeton and Carter, Journal of Physical Chemistry 58, 940, 1954; COD 1528118). The relaxed volume is 3.5% larger. In the measured cell, the relaxed fractional coordinates put every atom within 0.09 Å of its measured place."], "notes_on_the_results": {"notes": ["Relaxed YCl₃: space group C2/m, 8 atoms in the primitive cell, 32.12 Å³ per atom, 2.52 g/cm³", "Neighbours: Y has 6 Cl at 2.65 Å [YCl₆ octahedron, angles 82 to 95°]. Cl1 has 2 Y at 2.65 Å (98° apart). Cl2 has 2 Y at 2.65 Å (98° apart). The shortest Y–Y distance is 3.99 Å.", "The strongest bonds, judged by their lengths, form layers, and the shortest contact between those is Cl–Cl at 3.87 Å.", "Formation energy: −2.653 eV per atom, from hcp Y (space group P6_3/mmc, ferromagnetic in the lowest state that our search found in r²SCANh, unlike the real metal; the moments lower it by about 75 meV per atom) and Cl₂ molecules.", "Magnetism: no moments.", "r²SCAN had relaxed the crystal to 32.09 Å³ per atom.", "Band gap (r²SCANh): 6.10 eV, indirect, from Γ to the zone-boundary point k = (0, 1, 0). The least direct gap is 6.19 eV, at the zone-boundary point k = (0, 1, 0). On this structure r²SCAN's gap is 5.32 eV, and its least direct gap is 5.40 eV. Here k is in the reciprocal axes of the conventional cell."]}, "run_times": {"this_calculation": ["r²SCAN single point, 3 runs (8 atoms): from 4 s (18 k-points) to 12 s (36 k-points, spin-polarised) on 4 vCPUs (AMD EPYC), summing to 26 s.", "r²SCAN relaxation (8 atoms, 36 k-points, 6 steps): 11 s on 4 vCPUs (AMD EPYC).", "r²SCAN relaxation (8 atoms, 180 k-points, 2 steps): 17 s on 16 vCPUs (Intel Xeon).", "r²SCANh relaxation (8 atoms, 18 k-points, 4 steps): 15 s on 16 vCPUs (AMD EPYC).", "r²SCAN single point with band energies, 2 runs (8 atoms, 36 k-points): 7 s (bands at 11 k-points) and 12 s (bands at 97 k-points) on 4 vCPUs (AMD EPYC).", "r²SCANh single point with band energies (8 atoms, 3×3×3 k-mesh, bands at 5 k-points): 13 s on 16 vCPUs (Intel Xeon).", "Together these used 16 vCPU-minutes."]}}